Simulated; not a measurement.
{"formula": "Al3BN4", "space_group": "Cm", "property": "piezoelectric response", "method": {"name": "r²SCAN, from the Berry phases and stresses of strained cells, the Born charges and the vibrations at Γ, at 0 K", "program": "dft", "known_error": "In our tests of r²SCAN on three crystals like wurtzite, d₃₃ was 2 to 20% from the measured one, and a soft crystal's coefficients, or those whose electrons' and atoms' parts largely cancel, can be much further off."}, "notes": ["The remaining notes are on the crystal's structure and ground state.", "The gap in r²SCAN is typically 20 to 30% too narrow, by our tests."], "structure": {"cell": {"a": 10.835, "b": 2.993, "c": 5.17, "beta": 117.64}, "sites": [["Al", "2a", 0, 0, 0], ["Al", "2a", 0.2391, 0, 0.5791], ["Al", "2a", 0.4838, 0, 0.4781], ["B", "2a", 0.7332, 0, 0.0493], ["N", "2a", 0.0495, 0, 0.3857], ["N", "2a", 0.2869, 0, 0.2625], ["N", "2a", 0.5668, 0, 0.8904], ["N", "2a", 0.7998, 0, 0.8281]], "relaxed_in": "r²SCAN", "starting_structure": "an ordered model of a disordered alloy, made by putting other elements into a structure from the Materials Project or the Crystallography Open Database and relaxing it with the learned potential PET-OMat"}, "values": {"largest_longitudinal_e_C_per_m2": null, "largest_longitudinal_d_pC_per_N": null, "largest_shear_d_pC_per_N": null, "size_of_hydrostatic_d_pC_per_N": null, "largest_longitudinal_g_mV_m_per_N": null, "largest_thickness_coupling_k2_percent": null, "largest_shear_thickness_coupling_k2_percent": null, "largest_clamped_film_e31f_C_per_m2": null, "largest_harvesting_figure_GPa": null, "e_C_per_m2": null, "d_pC_per_N": null}, "ground_state": {"method": "r²SCAN", "program": "dft", "energy_above_hull_meV_per_atom": 259, "magnetic_order": "none"}, "notes_on_the_results": {"notes": ["No reliable coefficients were found. A vibration at Γ is imaginary, at 141i cm⁻¹, so in r²SCAN the crystal would distort, unless zero-point motion or heat holds it. The response to a strain is given only at a minimum. That vibration's kinetic energy is 55% N and 41% B. Moving the atoms along the vibration at 141i cm⁻¹ would lower the space group to P1."]}, "run_times": {"this_property": ["r²SCAN DFPT Γ-point phonons, permittivity and Born charges with their ground state (8 atoms, 135 k-points, 135-point k-mesh for the density and further k-points of its own for the field's response): 9 s on 16 vCPUs (Intel Xeon)."]}}